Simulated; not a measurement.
{"formula": "W2MoSe6", "space_group": "P-6m2", "property": "point defect", "of": {"defect": "Nb on W's site"}, "method": {"name": "r²SCAN+rVV10 supercell at one k-point, searched from several starting structures in PBEsol, corrected for its size, and set against HSE06's band edges", "program": "VASP 6.6.1, with our DFT code for the band edges and the permittivity, and pydefect 0.10.1 for the correction", "known_error": "Twenty-four acceptors' levels were 0.26 eV from measured ones on average, and mostly too deep; formation energies were 0.5 eV off for Schottky and Frenkel pairs, nearly all in halides, and a like calculation of neutral oxygen vacancies was 0.8 eV off."}, "notes": ["Charges from +1 to −1 were calculated, in a supercell of 81 atoms whose images lie 9.9 Å apart. There, at one mean-value k-point, away from Γ, VASP relaxed ten defect structures with PBEsol, and then, with r²SCAN+rVV10, the best at each charge that the defect held. A relaxation stops, often at its first step in the second functional, once it is predicted to gain under 4 meV more in the first or 8 meV in the second, and that gain is counted. One that runs out of steps may have up to 50 meV left. The size correction (after Kumagai and Oba) uses a static permittivity of 5.6 to 14.7 by axis.", "Where Nb has a partly filled d or f shell, its levels are less sure, since r²SCAN misplaces such a shell.", "Each charge's spin was chosen at a k-point that splits degenerate levels, and in PBEsol unless another came close there, so a higher one may be the true one. Only the nearest neighbours are listed, so longer bonds may be left out.", "The remaining notes are on the crystal's structure and ground state.", "The gap in r²SCAN+rVV10 is typically 20 to 30% too narrow, by our tests."], "caution": "Some of these results are doubtful; see the notes after them.", "structure": {"cell": {"a": 3.301, "c": 20.302}, "sites": [["W", "2g", 0, 0, 0.3232], ["Mo", "1c", "1/3", "2/3", 0], ["Se", "2g", 0, 0, 0.0817], ["Se", "2h", "1/3", "2/3", 0.2412], ["Se", "2h", "1/3", "2/3", 0.4052]], "relaxed_in": "r²SCAN+rVV10", "starting_structure": "a calculated one from the Alexandria database"}, "values": {"host_band_gap_eV": 1.53, "stable_charges": [0, -1], "transition_levels": [{"charges": "0/-1", "above_valence_band_eV": 0.11, "below_conduction_band_eV": 1.42}], "formation_energy_with_fermi_level_at_valence_band_top_eV": {"0": 0.47, "-1": 0.59}, "formation_energy_with_fermi_level_in_mid_gap_eV": -0.18, "growth_for_these_energies": {"favours_the_defect": "most", "chemical_potentials_from_elements_at_0_K_eV": {"Nb": -1.6, "W": -0.41}, "in_equilibrium_with": ["the phases into which the crystal would decompose, in its place", "solid NbSe₂ from the Materials Project", "solid WSe₂ from the Materials Project"]}, "unpaired_electrons": {"0": 1, "-1": 0}}, "ground_state": {"method": "r²SCAN+rVV10", "program": "our DFT code", "energy_above_hull_meV_per_atom": 11, "magnetic_order": "none"}, "notes_on_the_results": {"notes": ["Aligned by the mean electrostatic potential, HSE06's valence-band top lies 0.20 eV below r²SCAN+rVV10's, and its conduction-band bottom 0.21 eV above r²SCAN+rVV10's, whose gap is 1.13 eV with the supercell's settings. These values leave out spin–orbit coupling, which narrows the ground state's gap by 0.08 eV. Unless it is said below, a deep level stays put while those edges move, so its depth changes by that edge's shift.", "At a charge of 0 the hole has a wide orbital made of the band's own states, so that hole's energy is counted from the valence-band top, and moves with it from r²SCAN to HSE06.", "At a charge of 0, with one unpaired electron, it has 6 Se at 2.57 Å, where W had 6 Se at 2.53 Å. At a charge of −1, it has 6 Se at 2.55 to 2.58 Å, where W had 6 Se at 2.53 Å.", "These energies put the crystal 9 meV per atom above its competing phases of other formulas, which is within the functional's error, so it is taken as level with them, which narrows the chemical potentials' range or fixes them.", "These further numbers aren't settled. A state at a charge of +1 isn't counted, since a carrier is too loosely held for this method to be trusted on its energy. If it is counted, then by r²SCAN+rVV10's own states, at +1, 0 and −1, (+1/0) lies 0.02 eV above the valence-band top. A carrier in a wide orbital is counted from its band edge there, and moves with it from r²SCAN to HSE06. The energy of so spread a hole depends on the cell. At its one k-point, the perfect crystal's highest filled level lies 0.18 eV below the valence-band top.", "With the Fermi level less than 0.95 eV below the conduction-band bottom its energy is below zero, so it would form until it had pushed the Fermi level back.", "The remaining notes are on the crystal's structure and ground state.", "The crystal lies 11 meV per atom above another structure of this formula, one from our own calculations in space group Cmcm."]}, "run_times": {"this_property": ["Our DFT code, r²SCAN single point, 2 runs (9 atoms): 13 s (98 k-points) and 17 s (242 k-points) on 4 vCPUs (AMD EPYC).", "Our DFT code, r²SCAN single point with band energies, 2 runs (9 atoms, 98 k-points): 18 s (bands at 23 k-points) and 23 s (bands at 47 k-points) on 4 vCPUs (AMD EPYC).", "Our DFT code, HSE06 single point with band energies (9 atoms, 128 k-points, bands at 3 k-points): 95 s on 16 vCPUs (Intel Xeon).", "Our DFT code, r²SCAN single point with band energies (9 atoms, 162 k-points, bands at 4 k-points): 18 s on 4 vCPUs (Intel Xeon).", "Our DFT code, r²SCAN DFPT Γ-point phonons, permittivity and Born charges with their ground state (9 atoms, 200 k-points, further k-points of its own for the field's response): 99 s on 16 vCPUs (Intel Xeon).", "pydefect, finite-size charge corrections, 10 runs: 2 to 3 s each on 4 vCPUs (Intel Xeon), summing to 23 s.", "Its runs, timed or not, include those on the perfect crystal, and any on an element, but not those behind its hull of competing phases."]}}